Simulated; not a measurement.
{"formula": "CaScTe2", "space_group": "R-3m", "property": "relaxed structure and formation energy", "method": {"name": "r²SCAN+rVV10", "program": "dft"}, "notes": ["A learned potential took the relaxation's first steps, and DFT finished it. No distortion of lower symmetry was looked for, except any that an order of spins or orbitals brings, so the crystal may be unstable against one.", "The values with spin–orbit coupling rest on a further run, with no atom moved. All the others leave it out.", "The hull is built from a list of measured and predicted phases of these elements, in the same method. Most of those were relaxed by a learned potential and then loosely by DFT, which in a few left the potential's cell as it was.", "In our tests the cohesive energies of 22 transition metals missed by 0.4 eV per atom on average, and a compound carries its elements' errors in proportion.", "The states at the Fermi level are averaged over about 0.1 eV.", "The formation energy is relative to fcc Ca, hcp Sc (ferromagnetic in r²SCAN+rVV10, unlike the real metal; the moments lower that metal by about 40 meV per Sc atom) and trigonal Te.", "Our list of phases has no other structure of this formula, so none was compared."], "structure": {"cell": {"a": 4.263, "c": 21.383}, "sites": [["Ca", "3a", 0, 0, 0], ["Sc", "3b", 0, 0, 0.5], ["Te", "6c", 0, 0, 0.2442]], "relaxed_in": "r²SCAN+rVV10", "before_relaxation": {"source": "a calculated one from the Alexandria database", "space_group": "R-3m", "cell": {"a": 4.289, "c": 21.544}, "sites": [["Ca", "3a", 0, 0, 0], ["Sc", "3b", 0, 0, 0.5], ["Te", "6c", 0, 0, 0.244]]}}, "values": {"formation_energy_eV_per_atom": -1.581, "energy_above_hull_meV_per_atom": 64, "cohesive_energy_eV_per_atom": 4.44, "band_gap_eV": 0.0, "states_at_fermi_level_per_eV_per_atom": 0.56, "unenhanced_sommerfeld_coefficient_mJ_per_K2_per_mol_of_atoms": 1.33, "density_g_per_cm3": 5.04, "volume_Å3_per_atom": 28.05, "magnetic_order": "none", "formation_energy_with_spin_orbit_eV_per_atom": -1.571, "band_gap_with_spin_orbit_eV": 0.0, "states_at_fermi_level_with_spin_orbit_per_eV_per_atom": 0.56, "dimensions_of_bonding": 3, "is_polar": false, "nearest_neighbours_Å": {"Sc–Te": 2.97, "Ca–Te": 3.11}, "neighbours": {"Ca": "6 Te at 3.11 Å [CaTe₆ octahedron, angles 86 to 94°]", "Sc": "6 Te at 2.97 Å [ScTe₆ octahedron]", "Te": "3 Sc at 2.97 Å and 3 Ca at 3.11 Å"}, "lowest_mixture_of_other_formulas": [{"formula": "CaTe", "space_group": "Fm-3m", "share_of_atoms": 0.5, "formation_energy_eV_per_atom": -1.927, "structure_is_from": "the Materials Project"}, {"formula": "ScTe", "space_group": "P6_3/mmc", "share_of_atoms": 0.5, "formation_energy_eV_per_atom": -1.363, "structure_is_from": "the Materials Project"}], "energy_above_that_mixture_meV_per_atom": 64}, "notes_on_the_results": {"notes": ["Through its 6 Te, Ca shares edges with 6 Ca and 6 Sc, and corners with 6 Sc. Through its 6 Te, Sc shares edges with 6 Ca and 6 Sc, and corners with 6 Ca.", "No lower state came from starting with parallel or opposed spins."], "on_the_method": {"known_error": "On compounds with a large volume per atom in our tests, it missed measured formation enthalpies by 0.06 eV per atom and volumes by 1.7% on average. Its competing phases and elements may have used any of our builds. Put on one zero, their energies agreed within 0.13 meV per atom in nine of ten, but about one magnetic run in fifty ended in another state."}}, "run_times": {"relaxation_and_ground_state": ["The learned potential PET-MAD, first guess at the structure, which DFT may not use (4 atoms): 11 s on 4 vCPUs (AMD EPYC).", "r²SCAN+rVV10 single point, 6 runs: from 5 s (4 atoms, 256 k-points, light settings) to 16 s (4 atoms, 256 k-points, spin-polarised, light settings) on 4 vCPUs, summing to 55 s.", "r²SCAN+rVV10 single point, 2 runs (8 atoms, 128 k-points, spin-polarised, light settings): 7 s each on 16 vCPUs (AMD EPYC).", "r²SCAN+rVV10 relaxation (4 atoms, 392 k-points, 5 steps): 12 s on 4 vCPUs (Intel Xeon).", "r²SCAN+rVV10 relaxation (4 atoms, 2,048 k-points, 4 steps): 9 s on 16 vCPUs (AMD EPYC).", "r²SCAN+rVV10 single point with band energies (4 atoms, 500 k-points, bands at 213 k-points): 12 s on 4 vCPUs (AMD EPYC).", "r²SCAN+rVV10 single point with density of states (4 atoms, 1,372 k-points): 15 s on 4 vCPUs (Intel Xeon).", "r²SCAN+rVV10+SOC single point with density of states (4 atoms, 1,372 k-points): 17 s on 16 vCPUs (AMD EPYC).", "Together these used 18 vCPU-minutes."]}}